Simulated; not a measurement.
{"formula": "YTa6Sn6", "space_group": "P6/mmm", "property": "Mössbauer parameters", "of": {"nucleus": "119Sn"}, "method": {"name": "r²SCAN", "program": "dft", "known_error": "In our tests its isomer shifts missed 27 measured ones by 0.12 mm/s on average, and its splittings were typically a quarter off, and too large for tin(II)."}, "notes": ["The parameters are for atoms at rest. Velocities are for the γ ray of 23.87 keV. The splitting has the sign of eQVzz, for the excited level's tabulated quadrupole moment Q of −132 mb (Stone, IAEA, INDC(NDS)-0833, 2021). A site's number counts its element's sites in the structure's order.", "The isomer shift is against CaSnO₃ or SnO₂, from the density at the nucleus by a straight line that is fitted to the measured shifts of 27 sites. How well it ranks similar crystals hasn't been tested.", "Spin–orbit coupling is left out, which can move the gradients at and beside Ta and Sn. In our tests it moved some heavy elements' by next to nothing, and Bi's in Bi₂Se₃ by over half."], "values": {"sites": {"Sn1": {"isomer_shift_mm_per_s": 1.6, "quadrupole_splitting_mm_per_s": 1.42, "Vzz_1e21_V_per_m2": -17.2, "asymmetry": 0, "Vzz_axis": "along c"}, "Sn2": {"isomer_shift_mm_per_s": 1.8, "quadrupole_splitting_mm_per_s": 1.9, "Vzz_1e21_V_per_m2": -23.0, "asymmetry": 0, "Vzz_axis": "along c"}, "Sn3": {"isomer_shift_mm_per_s": 1.67, "quadrupole_splitting_mm_per_s": -1.25, "Vzz_1e21_V_per_m2": 15.0, "asymmetry": 0, "Vzz_axis": "along c (along its bonds to Sn and Y)"}}, "mean_isomer_shift_mm_per_s": 1.69}, "structure": {"cell": {"a": 5.75, "c": 9.586}, "sites": [["Y", "1a", 0, 0, 0], ["Ta", "6i", 0.5, 0, 0.2493], ["Sn", "2c", "1/3", "2/3", 0], ["Sn", "2d", "1/3", "2/3", 0.5], ["Sn", "2e", 0, 0, 0.3294]], "relaxed_in": "r²SCAN", "starting_structure": "a guess, made by putting other elements into another crystal's structure, and relaxing or resizing it with learned potentials"}, "ground_state": {"method": "r²SCAN", "program": "dft", "energy_above_hull_meV_per_atom": 0, "magnetic_order": "none"}, "notes_on_the_results": {"notes": ["By Löwdin's projections, Sn1's valence shell holds 1.29 s and 3.00 p electrons, of which the p orbital along the axis of Vzz holds 1.10 electrons, and the two across it 0.95 each on average; Sn2's valence shell holds 1.36 s and 2.76 p electrons, of which the p orbital along the axis of Vzz holds 1.09 electrons, and the two across it 0.84 each on average; Sn3's valence shell holds 1.36 s and 2.93 p electrons, of which the p orbital along the axis of Vzz holds 0.88 electrons, and the two across it 1.03 each on average. These counts move charge from anions to cations, so they compare only between sites with like neighbours, and to about 0.03 electron. In our tests such counts followed large changes of a gradient, but not always those of about 10%. In a few test crystals an s electron was worth about +3.6 mm/s of shift, and a p electron −0.4."]}, "run_times": {"this_property": ["r²SCAN single point with electric field gradients (13 atoms, 847 k-points): 10 s on 16 vCPUs (AMD EPYC).", "r²SCAN single point with electric field gradients (13 atoms, 486 k-points): 25 s on 4 vCPUs (AMD EPYC).", "r²SCAN single point (13 atoms, 486 k-points): 29 s on 4 vCPUs (AMD EPYC).", "Together these used 6.3 vCPU-minutes."]}}